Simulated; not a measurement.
{"title": "Cu dissolved in TiN", "series": ["Cu in conducting nitrides, between the sites", "Cu in conducting nitrides, on a metal's site", "Cu in conducting nitrides, on a non-metal's site", "Guests in TiN, between the sites", "Guests in TiN, on the N site", "Guests in TiN, on the Ti site"], "method": "Plane-wave PAW DFT in our DFT code, in a neutral periodic cell of the ideal crystal, of fixed size, at 0 K, with no zero-point energy or spin–orbit coupling. The learned potential PET-OMat-S 1.0 proposed starting structures, and gives none of the values. r²SCAN relaxed them with quicker settings: a 2×2×2 k-mesh, a smearing of 0.2 eV, coarser grids, larger cores for a host's late metals, and plane waves that fade out around 390 eV. r²SCAN's energies are single points at those structures, on a 6×6×6 mesh (interpolated from a coarser one) with that cutoff at 510 eV and a search for lower electronic and magnetic states, and are extrapolated from a smearing of 0.1 eV to none. PBEsol, RPBE and optB86b-vdW gave single points on the coarse mesh, with spin only where r²SCAN has moments and with those structures stretched to each one's own lattice, and take r²SCAN's correction for the mesh.", "definitions": "A solution energy is that of putting one guest atom in the crystal, and is positive where that costs energy. The guest comes from face-centred cubic Cu. A removed host atom goes to a reservoir at either of two limits. Each is where the host meets that pure element (hexagonal close-packed Ti; N₂ gas) or, if that comes first, where the other element's vacancies cost nothing. Each method has its own limits, which are named as in r²SCAN. These are outer bounds, which ignore antisites, the host's other compounds and any that the guest would form. A relaxation volume is by how much the defect would swell a free crystal, from the cell's pressure. The strain energy is roughly what that swelling would take off the solution energy, and hasn't been taken off. A route's highest saddle includes the making of any vacancy, and so is its activation energy in equilibrium, along its easiest direction. Routes and sites that aren't listed aren't compared, and may be lower.", "known_errors": "These solution energies haven't been checked against measurements. Interstitials' barriers in compounds haven't been checked against measurements. In compounds, activation energies were on average 51% off the measured ones, and 9 of 10 were too high. That misses our mark for the values. In tests, a final mesh 1.6 times as dense moved 9 solution energies by 0.03 eV on average (0.9% of their size, and 0.06 eV at most). Cells of twice the size moved 15 solution energies by 0.05 eV on average (1.4% of their size, and 0.19 eV at most). VASP in our DFT code's place moved 9 solution energies by 0.01 eV on average (0.3% of their size, and 0.03 eV at most).", "host": {"name": "TiN", "structure": "rock salt", "space_group": "Fm-3m (225)", "r²SCAN lattice constants, Å": [4.232, 4.232, 4.232], "r²SCAN bulk modulus, GPa": 296, "supercell": "128 sites, at least 11.97 Å from their images", "formation energy, eV per atom": {"r²SCAN": -1.95, "PBEsol": -1.93, "RPBE": -1.52, "optB86b-vdW": -1.94}, "r²SCAN mean Bader charges, e": {"Ti": 1.83, "N": -1.83}, "r²SCAN chemical potentials, in eV from the pure elements'": {"Ti-rich (where N vacancies cost nothing)": {"Ti": -0.89, "N": -3.01}, "N-rich (where Ti vacancies cost nothing)": {"Ti": -3.11, "N": -0.8}}}, "sites": {"on the Ti site": {"solution energy, eV": {"against pure Ti": {"r²SCAN": 4.6, "PBEsol": 4.89, "RPBE": 4.42, "optB86b-vdW": 4.77}, "Ti-rich (where N vacancies cost nothing)": {"r²SCAN": 3.71, "PBEsol": 3.8, "RPBE": 3.44, "optB86b-vdW": 3.82}, "N-rich (where Ti vacancies cost nothing)": {"r²SCAN": 1.5, "PBEsol": 1.26, "RPBE": 1.67, "optB86b-vdW": 1.31}}, "agreement": "r²SCAN, PBEsol, RPBE and optB86b-vdW put its value against pure Ti from 4.42 to 4.89 eV, a spread of 10% of r²SCAN's value.", "in r²SCAN": {"guest's nearest atoms' distances, Å": {"N": [2.17, 2.17, 2.18, 2.19, 2.2, 2.2]}, "guest's Bader charge, e": 0.77, "guest's Bader volume, Å³": 8.9, "guest's moment, μB": 0.0, "relaxation volume, Å³": 0.3, "those distances in the perfect crystal, Å": {"N": [2.12, 2.12, 2.12, 2.12, 2.12, 2.12]}, "guest's distance from the site, Å": 0.03, "largest move of a host atom, Å": 0.07, "strain energy of the fixed cell, eV": 0.0, "atoms around the guest (x y z from it, Å)": "N -2.17 0.02 -0.01; N 0.02 -2.17 -0.01; N 0.02 0.02 2.18; N 0.02 0.02 -2.19; N 0.02 2.20 -0.01; N 2.20 0.02 -0.01; Ti -2.08 -2.08 -0.01; Ti -2.08 0.02 2.09; Ti 0.02 -2.08 2.09; Ti -2.07 0.02 -2.10; Ti 0.02 -2.08 -2.10; Ti -2.08 2.11 -0.01; Ti 2.12 -2.08 -0.01; Ti 0.02 2.11 2.09; Ti 2.11 0.02 2.09; Ti 0.02 2.11 -2.10; Ti 2.11 0.02 -2.10; Ti 2.12 2.11 -0.01"}}, "on the N site": {"solution energy, eV": {"against pure N": {"r²SCAN": 6.52, "PBEsol": 6.21, "RPBE": 5.5, "optB86b-vdW": 6.19}, "Ti-rich (where N vacancies cost nothing)": {"r²SCAN": 3.51, "PBEsol": 3.43, "RPBE": 3.45, "optB86b-vdW": 3.25}, "N-rich (where Ti vacancies cost nothing)": {"r²SCAN": 5.72, "PBEsol": 5.97, "RPBE": 5.21, "optB86b-vdW": 5.77}}, "agreement": "r²SCAN, PBEsol, RPBE and optB86b-vdW put its value against pure N from 5.50 to 6.52 eV, a spread of 16% of r²SCAN's value.", "in r²SCAN": {"guest's nearest atoms' distances, Å": {"Ti": [2.29, 2.29, 2.29, 2.29, 2.29, 2.29]}, "guest's Bader charge, e": -1.1, "guest's Bader volume, Å³": 14.5, "guest's moment, μB": 0.0, "relaxation volume, Å³": 9.5, "those distances in the perfect crystal, Å": {"Ti": [2.12, 2.12, 2.12, 2.12, 2.12, 2.12]}, "guest's distance from the site, Å": 0.0, "largest move of a host atom, Å": 0.17, "strain energy of the fixed cell, eV": 0.07, "atoms around the guest (x y z from it, Å)": "Ti -2.29 0.00 0.00; Ti 0.00 2.29 0.00; Ti 0.00 0.00 -2.29; Ti 0.00 -2.29 0.00; Ti 0.00 0.00 2.29; Ti 2.29 0.00 0.00; N -2.13 0.00 -2.13; N 0.00 -2.13 -2.13; N -2.13 -2.13 0.00; N 2.13 2.13 0.00; N 0.00 2.13 2.13; N 2.13 0.00 2.13; N -2.13 2.13 0.00; N 0.00 2.13 -2.13; N 2.13 0.00 -2.13; N -2.13 0.00 2.13; N 2.13 -2.13 0.00; N 0.00 -2.13 2.13"}}, "added, as an interstitial": {"solution energy, eV": {"r²SCAN": 7.73, "PBEsol": 7.67, "RPBE": 7.45, "optB86b-vdW": 7.64}, "agreement": "r²SCAN, PBEsol, RPBE and optB86b-vdW put it from 7.45 to 7.73 eV, a spread of 4% of r²SCAN's value.", "in r²SCAN": {"form": "The guest lies off the sites, 1.83 Å from the nearest.", "guest's nearest atoms' distances, Å": {"N": [1.92, 1.92, 1.92, 1.92], "Ti": [2.19, 2.19, 2.19, 2.19]}, "guest's Bader charge, e": 0.48, "guest's Bader volume, Å³": 7.7, "guest's moment, μB": 0.0, "relaxation volume, Å³": 16.9, "atoms around the guest (x y z from it, Å)": "N 1.11 -1.11 1.10; N -1.11 1.11 1.11; N 1.11 1.11 -1.11; N -1.11 -1.11 -1.11; Ti -1.27 1.26 -1.27; Ti 1.27 1.27 1.27; Ti -1.27 -1.27 1.26; Ti 1.26 -1.27 -1.27", "strain energy of the fixed cell, eV": 0.22}}}, "compared": {"Ti-rich (where N vacancies cost nothing)": {"lowest of these sites": {"r²SCAN": "N site", "PBEsol": "N site", "RPBE": "Ti site", "optB86b-vdW": "N site"}, "each route's highest saddle over the guest on its lowest site, or in a pair with a vacancy where that lies lower, eV": {"as an interstitial": {"r²SCAN": 5.45, "PBEsol": 5.54, "RPBE": 5.11, "optB86b-vdW": 5.58}, "by Ti vacancies": {"r²SCAN": 5.39, "PBEsol": 5.96, "RPBE": 4.42, "optB86b-vdW": 6.06}, "by N vacancies": {"r²SCAN": 2.89, "PBEsol": 2.82, "RPBE": 2.55, "optB86b-vdW": 2.86}}, "such a pair's depth under the lowest site, with its vacancy paid for and with no clusters, eV": {"on N sites": {"r²SCAN": 0.03, "PBEsol": 0.03, "RPBE": 0.01, "optB86b-vdW": 0.02}}, "lowest of these routes": {"r²SCAN": "by N vacancies", "PBEsol": "by N vacancies", "RPBE": "by N vacancies", "optB86b-vdW": "by N vacancies"}}, "N-rich (where Ti vacancies cost nothing)": {"lowest of these sites": {"r²SCAN": "Ti site", "PBEsol": "Ti site", "RPBE": "Ti site", "optB86b-vdW": "Ti site"}, "each route's highest saddle over the guest on its lowest site, eV": {"as an interstitial": {"r²SCAN": 7.43, "PBEsol": 7.68, "RPBE": 6.86, "optB86b-vdW": 7.51}, "by Ti vacancies": {"r²SCAN": 2.94, "PBEsol": 3.02, "RPBE": 2.65, "optB86b-vdW": 2.96}, "by N vacancies": {"r²SCAN": 9.31, "PBEsol": 10.04, "RPBE": 7.83, "optB86b-vdW": 9.82}}, "lowest of these routes": {"r²SCAN": "by Ti vacancies", "PBEsol": "by Ti vacancies", "RPBE": "by Ti vacancies", "optB86b-vdW": "by Ti vacancies"}}}, "run_times": ["r²SCAN relaxation of the perfect supercell, in our DFT code (128 atoms): 56 s on 16 vCPUs (AMD EPYC).", "r²SCAN single points at the full cutoff, on the fine mesh with a search for lower electronic states, and on the coarse mesh, in our DFT code, 5 runs (128 to 129 atoms): 344 to 789 s each on 32 vCPUs (AMD EPYC).", "single points in PBEsol, RPBE, optB86b-vdW, in our DFT code, 4 runs (128 to 129 atoms): 122 to 237 s each on 8 vCPUs (AMD EPYC).", "relaxations of a reference crystal or molecule in each functional, in our DFT code, 8 runs (1 to 2 atoms): 6 to 13 s each on 8 vCPUs (AMD EPYC).", "a search for single sites' forms with the learned potential PET-OMat-S 1.0, which only proposes structures, 2 runs (128 atoms): 69 to 73 s each on 4 vCPUs (AMD EPYC).", "r²SCAN relaxations of one site, in our DFT code, 2 runs (128 atoms): 64 to 66 s each on 8 vCPUs (AMD EPYC).", "a search for forms and paths with the learned potential PET-OMat-S 1.0, which only proposes structures (129 atoms): 273 s on 8 vCPUs (AMD EPYC).", "a stretch of the search for the lowest path, which is many r²SCAN relaxations and elastic bands, in our DFT code (129 atoms): 595 s on 16 vCPUs (AMD EPYC).", "single points in HSE06, in our DFT code (129 atoms): 57 s on one H200."]}